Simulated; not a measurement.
{"formula": "Ba8Bi5Se", "space_group": "I-4", "property": "electric field gradients and quadrupole couplings", "method": {"name": "r²SCAN+rVV10", "program": "dft", "known_error": "In our tests on 74 crystals, 83 quadrupole couplings of various elements lay typically 10% from the measured ones, and within 25% four times in five, though small ones can be far off."}, "notes": ["The gradients are for atoms at rest. Vzz is the tensor's principal value of largest size. A coupling is the size of eQVzz/h, for the isotope's tabulated quadrupole moment Q (Stone, IAEA, INDC(NDS)-0833, 2021, and for Bi arXiv:2503.19488). A site's number counts its element's sites in the structure's order. The gradients are calculated with harder PAW data than usual, which can change the gradients at elements other than Bi by about a tenth.", "Spin–orbit coupling is left out, which can move the gradients at and beside Bi. In our tests it moved some heavy elements' by next to nothing, and Bi's in Bi₂Se₃ by over half."], "caution": "Some of these results are doubtful; see the notes after them.", "structure": {"cell": {"a": 10.472, "c": 10.525}, "sites": [["Ba", "8g", 0.0693, 0.1869, 0.2998], ["Ba", "8g", 0.0732, 0.3236, 0.9468], ["Bi", "2a", 0, 0, 0], ["Bi", "8g", 0.1251, 0.2498, 0.6239], ["Se", "2c", 0, 0.5, 0.25]], "relaxed_in": "r²SCAN+rVV10", "starting_structure": "a guess, made by putting other elements into another crystal's structure, and relaxing or resizing it with learned potentials"}, "values": {"sites": {"Ba1": {"Vzz_1e21_V_per_m2": -4.92, "asymmetry": 0.88, "isotope": "137Ba", "quadrupole_coupling_size_MHz": 28.1, "highest_NQR_line_MHz": 15.7}, "Ba2": {"Vzz_1e21_V_per_m2": -5.94, "asymmetry": 0.81, "isotope": "137Ba", "quadrupole_coupling_size_MHz": 33.9, "highest_NQR_line_MHz": 18.7}, "Bi1": {"Vzz_1e21_V_per_m2": 10.6, "asymmetry": 0.0, "Vzz_axis": "along c", "isotope": "209Bi", "quadrupole_coupling_size_MHz": 108, "highest_NQR_line_MHz": 18.0}, "Bi2": {"Vzz_1e21_V_per_m2": 11.3, "asymmetry": 0.79, "Vzz_axis": "at right angles to c", "isotope": "209Bi", "quadrupole_coupling_size_MHz": 116, "highest_NQR_line_MHz": 18.2}, "Se": {"Vzz_1e21_V_per_m2": 4.02, "asymmetry": 0.0}}}, "ground_state": {"method": "r²SCAN+rVV10", "program": "dft", "energy_above_hull_meV_per_atom": 9, "magnetic_order": "none"}, "notes_on_the_results": {"notes": ["At Bi1, a coarser mesh of k-points changes the gradient by 9%.", "By Löwdin's projections, Bi1's p orbital along the axis of Vzz holds 1.28 electrons, and the two across it 1.29 each on average; Bi2's p orbital along the axis of Vzz holds 1.28 electrons, and the two across it 1.30 each on average. These counts move charge from anions to cations, so they compare only between sites with like neighbours, and to about 0.03 electron. In our tests an imbalance of under 0.2 electron followed the gradient poorly.", "At Ba1, Ba2 and Se, a coarser mesh of k-points may change the gradient by up to a quarter, or by 0.04 × 10²¹ V/m² where it is small.", "Where the asymmetry is near 1, Vzz's sign and axis say little.", "The remaining notes are on the crystal's structure and ground state.", "The ground state's Fermi level lies about 0.3 eV below a gap of about 1.1 eV, with 1 hole between them for every 14 atoms.", "Spin–orbit coupling takes the ground state's density of states at the Fermi level from 0.64 to 0.33 per eV per atom. So large a change may come from a sharp peak, and is then unreliable."]}, "run_times": {"this_property": ["r²SCAN+rVV10 single point with electric field gradients, 2 runs (14 atoms, 800 eV cutoff): 73 s (192 k-points) and 2.9 min (7×7×7 k-mesh) on 16 vCPUs (AMD EPYC).", "r²SCAN+rVV10 single point (14 atoms, 192 k-points): 35 s on 16 vCPUs (AMD EPYC).", "Together these used 75 vCPU-minutes."]}}